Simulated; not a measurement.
{"subject": "A step of wet etching: the Si–F bond of Si(OH)₃–F, attacked in water by OH⁻, with 4 further water molecules", "context": "The molecule can be a dissolved product of etching. The etchant is met in TMAH, KOH and ammonia baths. Clusters and etchants are crossed systematically, so this needn't be a workable etch, and one step's rate isn't a film's etch rate.", "cluster_smiles": "O[Si:1](O)(O)[F:2]", "etchant_smiles": "[OH-:3]", "numbered_atoms": "1 is the centre, 2 leaves it, and 3 or an atom like it attacks. Protons on N, O, S and halogens are free to move, so the names are of the starting forms.", "total_charge": -1, "method": {"search": "A learned potential (OrbMol-v2), with a correction for the solvent that we fitted to DFT, searched at random for the complexes, intermediates and saddles, with protons passing directly or by way of the other molecules. It kept only paths on which the named etchant breaks the named bond, though a water may bind the centre too, and which leave the cluster's other bonds whole. So an attack by another of the molecules, on another bond or on a capping group may be faster. Most of that search ran on a quicker network that we taught to copy the potential, which then refined the lowest. All structures are closed shells, so no path by way of radicals, or of the solid's own electrons and holes, was searched.", "structures_and_vibrations": "B3LYP-D4 in PySCF, in a C-PCM continuum of water with SMD's radii (but at least 2 Å for metals), then converged the lowest candidates, followed each saddle downhill to both its ends by relaxations in short steps, and gave the vibrations, by differences of its forces. Its basis is def2-SVP on H to F, and def2-TZVP on heavier atoms without the main groups' f functions, with diffuse functions on N, chalcogens and halogens. Every structure, vibration and energy here is from DFT or beyond. ", "energies": "Final energies are single points by PySCF, in the def2-TZVPD basis with density fitting, in SMD's continuum of water at 25 °C, with SMD18's radii for Br and I and at least 2 Å for each metal. Elements past Kr have def2's scalar-relativistic core potentials, and there is no other relativity, no spin–orbit coupling and no counterpoise correction. The second continuum is C-PCM, with 1.2 times the van der Waals radii (1.32 Å for H, and at least 2.4 Å for metals) and no surface tensions. The values in a vacuum are on the same structures. There most ions with two or more negative charges don't bind their last electrons, which only the basis holds in. CCSD(T) is a composite estimate of its basis limit in a vacuum, with ωB97M-V's solvation energy added: Hartree–Fock in quadruple zeta, MP2's correlation extrapolated from triple and quadruple zeta (both by PySCF), and Psi4's DLPNO-CCSD(T) less its local MP2 in triple zeta, with its normal cut-offs, but for a tight one on pairs and looser ones on triples. The bases are jun-cc-pV(n+d)Z for H, B to F and Al to Cl, cc-pwCVnZ for the d block, and aug-cc-pwCVnZ less its highest diffuse shell for the heavier p block, with core potentials from Cu on. The d block's outer cores and the heavier p block's d shells are correlated, and other cores are frozen. On 14 small reactions of ours, the local approximation was 0.014 eV (0.6% of their mean size) from canonical CCSD(T) on average, and at most 0.04 eV (3%), and bound every complex a little too weakly.", "charges_and_bond_orders": "Charges, Wiberg's bond orders (both in intrinsic atomic orbitals) and frontier levels are ωB97M-V's in SMD. Atoms are numbered by their lines in that point's own structure, and angles are in degrees.", "free_energies": "A free energy adds to each method's energy the zero-point and thermal terms of a rigid rotor and harmonic oscillator, with Grimme's free-rotor entropy for soft modes, at 1 mol/L. Each state is the lowest arrangement that was found for it, with no symmetry number or entropy of conformers, so values are for one bond. Changes of conformer and of hydrogen bonds, the moves of protons away from an intermediate's centre or within the reactants' and products' complexes, and a metal's uptake of water are all taken to be fast.", "barriers_and_rates": "The barrier is the largest rise in free energy along the path, from the separate reactants, their complex, or any intermediate that is reached before that rise's top. B3LYP-D4, with estimated thermal terms, judges which minima off the path are so reached. But where such a minimum seemed deep enough to raise the barrier, and its way in lay within about 30 kJ/mol of that top, ωB97M-V at 25 °C settles it for all methods. Every method's barrier is along the path that is lowest by ωB97M-V, which needn't be its own lowest. Rates are Eyring's, with no tunnelling or recrossing. The continuum is that of pure water at 25 °C at every temperature, which is a rough stand-in for a hot or concentrated bath, and its own entropy is counted in the energy. Bringing molecules together costs a gas's entropy here, so a barrier from the separate reactants probably grows too fast with temperature, by roughly 15 kJ/mol in 100 K, and these rates give no reliable activation energy."}, "known_errors": "These calculations missed their check against measurements, in every method. On 31 measured rates of molecules in water, ωB97M-V's barriers are 13 kJ/mol (17%) off on average, which is over a hundredfold in rate. It orders 49 of 53 clearly different pairs of molecules' rates rightly, but its differences are about as far off as the measured ones are large. Against 19 etch rates of Si, Ge and their compounds, each taken as one site's barrier, it's 27 kJ/mol (30%) off, and orders only 16 of 21 clear pairs rightly, so it doesn't predict selectivities. Its 22 activation energies are 30 kJ/mol (51%) too low on average. No molecule tested an oxidation, fluoride's attack on Si, or any bond of Si or Ge but Si–O, and nothing tested HfO₂, ZrO₂, a low-k film or any III–V compound but AlN. Water's own path also runs in such a bath, so a barrier above water's doesn't mean that this etchant slows the step. In our own tests, three new searches in place of the one, with an earlier and less thorough way of following them up, moved 102 barriers by 4 kJ/mol (6%) on average, 13 of them by over 10, and by at most 26. Converging and vibrating the structures again in a triple-zeta basis on every atom moved 21 smaller cases' barriers by 1.2 kJ/mol (1.4%) on average, and by at most 4. The forces leave out the grid's response. Adding it, on a finer grid, moved 34 structures' free energies by 0.3 kJ/mol on average (0.4% of a typical barrier), and by at most 3.", "separate_reactants": {"about": "The zero of every level is the cluster alone at 1 mol/L, and the etchant together with its waters at 1 mol/L, each in the continuum. The etchant's waters are arranged as in a further search, for forms with fewer hydrogen bonds, whose softer vibrations lower the free energy. ", "cluster": {"centre": "Si2", "centre's_charge": 2.03, "centre's_neighbours": [{"atoms": "Si2–F5", "group": "F, which leaves", "length_ang": 1.612, "bond_order": 0.62, "charge": -0.59, "hydrogen_bonds_accepted": 0}, {"atoms": "Si2–O1", "group": "OH", "length_ang": 1.621, "bond_order": 0.77, "charge": -0.91, "hydrogen_bonds_accepted": 0, "angle_from_the_leaving_atom": 109}, {"atoms": "Si2–O3", "group": "OH", "length_ang": 1.624, "bond_order": 0.77, "charge": -0.92, "hydrogen_bonds_accepted": 0, "angle_from_the_leaving_atom": 107}, {"atoms": "Si2–O4", "group": "OH", "length_ang": 1.617, "bond_order": 0.77, "charge": -0.91, "hydrogen_bonds_accepted": 0, "angle_from_the_leaving_atom": 111}], "highest_filled_eV": -11.903, "lowest_empty_eV": 0.567}, "etchant_with_its_waters": {"molecules": "OH⁻ + 4 H₂O", "highest_filled_eV": -9.997}}, "mechanism": "associative: the centre takes a new group, and the bond breaks afterwards", "lowest_path_found": [{"point": "the reactants' complex", "molecules": "SiH₂O₃F⁻ + 5 H₂O", "free_energy_at_25_C_kJ_per_mol": {"ωB97M-V": -17.2, "PBE0-D3(BJ)": -22.3, "r²SCAN-D4": -22.9, "LC-ωPBE-D3(BJ)": -12.4, "CCSD(T)": -13.8, "ωB97M-V in C-PCM": -25.1}, "energy_without_thermal_terms_by_ωB97M-V_kJ_per_mol": -98.6, "centre": "Si2", "centre's_charge": 1.92, "centre's_neighbours": [{"atoms": "Si2–F5", "group": "F, which leaves", "length_ang": 1.634, "bond_order": 0.58, "charge": -0.61, "hydrogen_bonds_accepted": 0}, {"atoms": "Si2–O1", "group": "O", "length_ang": 1.581, "bond_order": 0.97, "charge": -1.1, "hydrogen_bonds_accepted": 2, "angle_from_the_leaving_atom": 111}, {"atoms": "Si2–O3", "group": "OH", "length_ang": 1.647, "bond_order": 0.73, "charge": -0.96, "hydrogen_bonds_accepted": 0, "angle_from_the_leaving_atom": 103}, {"atoms": "Si2–O4", "group": "OH", "length_ang": 1.645, "bond_order": 0.73, "charge": -0.96, "hydrogen_bonds_accepted": 0, "angle_from_the_leaving_atom": 101}]}, {"point": "saddle 1", "what": "Between the two ends of its descents, Si2–O6 forms, H14 moves from O6 to O7 and H16 moves from O7 to O1.", "unstable_mode_per_cm": "135i", "that_mode_mostly_changes": ["Si2–O6", "O7–H14"], "free_energy_at_25_C_kJ_per_mol": {"ωB97M-V": 28.7, "PBE0-D3(BJ)": 24.9, "r²SCAN-D4": 21.9, "LC-ωPBE-D3(BJ)": 31.8, "CCSD(T)": 34.6, "ωB97M-V in C-PCM": 15.4}, "energy_without_thermal_terms_by_ωB97M-V_kJ_per_mol": -47.3, "centre": "Si2", "centre's_charge": 1.92, "centre's_neighbours": [{"atoms": "Si2–F5", "group": "F, which leaves", "length_ang": 1.672, "bond_order": 0.52, "charge": -0.65, "hydrogen_bonds_accepted": 0}, {"atoms": "Si2–O1", "group": "OH", "length_ang": 1.645, "bond_order": 0.76, "charge": -0.96, "hydrogen_bonds_accepted": 0, "angle_from_the_leaving_atom": 94}, {"atoms": "Si2–O3", "group": "OH", "length_ang": 1.653, "bond_order": 0.74, "charge": -0.94, "hydrogen_bonds_accepted": 0, "angle_from_the_leaving_atom": 93}, {"atoms": "Si2–O4", "group": "OH", "length_ang": 1.665, "bond_order": 0.71, "charge": -0.93, "hydrogen_bonds_accepted": 0, "angle_from_the_leaving_atom": 93}, {"atoms": "Si2–O6", "group": "OH₂", "length_ang": 2.11, "bond_order": 0.3, "charge": -0.79, "hydrogen_bonds_accepted": 0, "angle_from_the_leaving_atom": 177}], "other_changing_bonds": [{"atoms": "O6–H14", "length_ang": 1.059, "bond_order": 0.6}, {"atoms": "O7–H14", "length_ang": 1.443, "bond_order": 0.25}, {"atoms": "O7–H16", "length_ang": 1.64, "bond_order": 0.15}], "other_imaginary_modes_counted_as_real_per_cm": ["4i"]}, {"point": "intermediate 1", "what": "an adduct", "molecules": "SiH₄O₄F⁻ + 4 H₂O", "free_energy_at_25_C_kJ_per_mol": {"ωB97M-V": -16.6, "PBE0-D3(BJ)": -11.4, "r²SCAN-D4": -13.8, "LC-ωPBE-D3(BJ)": -10.1, "CCSD(T)": -12.6, "ωB97M-V in C-PCM": -24.6}, "energy_without_thermal_terms_by_ωB97M-V_kJ_per_mol": -105.3, "centre": "Si2", "centre's_charge": 1.91, "centre's_neighbours": [{"atoms": "Si2–F5", "group": "F, which leaves", "length_ang": 1.767, "bond_order": 0.46, "charge": -0.67, "hydrogen_bonds_accepted": 0}, {"atoms": "Si2–O1", "group": "OH", "length_ang": 1.694, "bond_order": 0.66, "charge": -0.9, "hydrogen_bonds_accepted": 1, "angle_from_the_leaving_atom": 89}, {"atoms": "Si2–O3", "group": "OH", "length_ang": 1.74, "bond_order": 0.56, "charge": -0.91, "hydrogen_bonds_accepted": 1, "angle_from_the_leaving_atom": 178}, {"atoms": "Si2–O4", "group": "OH", "length_ang": 1.683, "bond_order": 0.7, "charge": -0.93, "hydrogen_bonds_accepted": 0, "angle_from_the_leaving_atom": 89}, {"atoms": "Si2–O6", "group": "OH", "length_ang": 1.69, "bond_order": 0.66, "charge": -0.89, "hydrogen_bonds_accepted": 1, "angle_from_the_leaving_atom": 89}]}, {"point": "saddle 2", "what": "Between the two ends of its descents, Si2–F5 breaks.", "unstable_mode_per_cm": "162i", "that_mode_mostly_changes": ["Si2–F5"], "free_energy_at_25_C_kJ_per_mol": {"ωB97M-V": -3.0, "PBE0-D3(BJ)": 4.6, "r²SCAN-D4": 0.5, "LC-ωPBE-D3(BJ)": 4.2, "CCSD(T)": 3.7, "ωB97M-V in C-PCM": -5.1}, "energy_without_thermal_terms_by_ωB97M-V_kJ_per_mol": -85.0, "centre": "Si2", "centre's_charge": 1.9, "centre's_neighbours": [{"atoms": "Si2–F5", "group": "F, which leaves", "length_ang": 2.128, "bond_order": 0.25, "charge": -0.65, "hydrogen_bonds_accepted": 2}, {"atoms": "Si2–O1", "group": "OH", "length_ang": 1.682, "bond_order": 0.66, "charge": -0.95, "hydrogen_bonds_accepted": 0, "angle_from_the_leaving_atom": 174}, {"atoms": "Si2–O3", "group": "OH", "length_ang": 1.665, "bond_order": 0.69, "charge": -0.89, "hydrogen_bonds_accepted": 1, "angle_from_the_leaving_atom": 81}, {"atoms": "Si2–O4", "group": "OH", "length_ang": 1.65, "bond_order": 0.75, "charge": -0.93, "hydrogen_bonds_accepted": 0, "angle_from_the_leaving_atom": 86}, {"atoms": "Si2–O9", "group": "OH", "length_ang": 1.669, "bond_order": 0.69, "charge": -0.9, "hydrogen_bonds_accepted": 1, "angle_from_the_leaving_atom": 82}]}, {"point": "the products' complex", "molecules": "SiH₄O₄ + F⁻ + 4 H₂O", "free_energy_at_25_C_kJ_per_mol": {"ωB97M-V": -32.4, "PBE0-D3(BJ)": -38.3, "r²SCAN-D4": -37.6, "LC-ωPBE-D3(BJ)": -31.7, "CCSD(T)": -25.8, "ωB97M-V in C-PCM": -41.8}, "energy_without_thermal_terms_by_ωB97M-V_kJ_per_mol": -112.3, "centre": "Si2", "centre's_charge": 1.93, "centre's_neighbours": [{"atoms": "Si2–F5", "group": "F, which leaves", "length_ang": 3.593, "bond_order": 0, "charge": -0.69, "hydrogen_bonds_accepted": 3}, {"atoms": "Si2–O1", "group": "OH", "length_ang": 1.628, "bond_order": 0.78, "charge": -0.96, "hydrogen_bonds_accepted": 0}, {"atoms": "Si2–O3", "group": "OH", "length_ang": 1.644, "bond_order": 0.73, "charge": -0.92, "hydrogen_bonds_accepted": 0}, {"atoms": "Si2–O4", "group": "OH", "length_ang": 1.63, "bond_order": 0.76, "charge": -0.95, "hydrogen_bonds_accepted": 0}, {"atoms": "Si2–O9", "group": "OH", "length_ang": 1.646, "bond_order": 0.73, "charge": -0.92, "hydrogen_bonds_accepted": 1}]}], "barrier": {"at_25_C_kJ_per_mol": {"ωB97M-V": 45.9, "PBE0-D3(BJ)": 47.2, "r²SCAN-D4": 44.8, "LC-ωPBE-D3(BJ)": 44.2, "CCSD(T)": 48.4, "ωB97M-V in C-PCM": 40.6}, "range_over_the_methods_kJ_per_mol": 7.8, "that_range_as_percent_of_ωB97M-V's_barrier": 17, "by_ωB97M-V_it_runs": "from the reactants' complex to saddle 1", "its_parts_by_ωB97M-V_kJ_per_mol": {"energy_in_a_vacuum": 64.4, "the_continuum": -13.1, "zero_point_energy": -5.5, "thermal_enthalpy": -2.6, "minus_T_times_entropy": 2.5}, "the_same_rise_by_the_structures'_B3LYP-D4_kJ_per_mol": 59.6}, "rates": [{"celsius": 25, "barrier_by_ωB97M-V_kJ_per_mol": 45.9, "log10_of_the_rate_per_second_with_1_mol_per_L_of_etchant": {"ωB97M-V": 4.8, "PBE0-D3(BJ)": 4.5, "r²SCAN-D4": 4.9, "LC-ωPBE-D3(BJ)": 5.1, "CCSD(T)": 4.3, "ωB97M-V in C-PCM": 5.7}, "log10_of_the_dilute_rate_constant_from_the_separate_reactants_by_ωB97M-V_L_per_mol_s": 7.8}, {"celsius": 80, "barrier_by_ωB97M-V_kJ_per_mol": 46.2, "log10_of_the_rate_per_second_with_1_mol_per_L_of_etchant": {"ωB97M-V": 6.0, "PBE0-D3(BJ)": 5.8, "r²SCAN-D4": 6.2, "LC-ωPBE-D3(BJ)": 6.3, "CCSD(T)": 5.7, "ωB97M-V in C-PCM": 6.8}}], "another_path": {"mechanism": "associative: the centre takes a new group, and the bond breaks afterwards", "points": ["the reactants' complex", {"point": "saddle 3", "what": "Between the two ends of its descents, Si2–O6 forms and H13 moves from O9 to O4.", "unstable_mode_per_cm": "155i", "that_mode_mostly_changes": ["Si2–O6"], "free_energy_at_25_C_kJ_per_mol": {"ωB97M-V": 35.6, "PBE0-D3(BJ)": 33.6, "r²SCAN-D4": 28.3, "LC-ωPBE-D3(BJ)": 40.7, "CCSD(T)": 44.0, "ωB97M-V in C-PCM": 25.1}, "energy_without_thermal_terms_by_ωB97M-V_kJ_per_mol": -39.2, "centre": "Si2", "centre's_charge": 1.93, "centre's_neighbours": [{"atoms": "Si2–F5", "group": "F, which leaves", "length_ang": 1.661, "bond_order": 0.54, "charge": -0.63, "hydrogen_bonds_accepted": 0}, {"atoms": "Si2–O1", "group": "OH", "length_ang": 1.653, "bond_order": 0.72, "charge": -0.92, "hydrogen_bonds_accepted": 0, "angle_from_the_leaving_atom": 95}, {"atoms": "Si2–O3", "group": "OH", "length_ang": 1.659, "bond_order": 0.71, "charge": -0.93, "hydrogen_bonds_accepted": 0, "angle_from_the_leaving_atom": 98}, {"atoms": "Si2–O4", "group": "OH", "length_ang": 1.614, "bond_order": 0.82, "charge": -0.97, "hydrogen_bonds_accepted": 0, "angle_from_the_leaving_atom": 98}, {"atoms": "Si2–O6", "group": "OH₂", "length_ang": 2.282, "bond_order": 0.21, "charge": -0.77, "hydrogen_bonds_accepted": 0, "angle_from_the_leaving_atom": 173}], "other_changing_bonds": [{"atoms": "O4–H13", "length_ang": 1.04, "bond_order": 0.62}, {"atoms": "O9–H13", "length_ang": 1.493, "bond_order": 0.23}]}, {"point": "intermediate 2", "what": "an adduct", "molecules": "SiH₅O₄F + OH⁻ + 3 H₂O", "free_energy_at_25_C_kJ_per_mol": {"ωB97M-V": 33.1, "PBE0-D3(BJ)": 29.3, "r²SCAN-D4": 23.7, "LC-ωPBE-D3(BJ)": 34.9, "CCSD(T)": 41.8, "ωB97M-V in C-PCM": 24.1}, "energy_without_thermal_terms_by_ωB97M-V_kJ_per_mol": -47.5, "centre": "Si2", "centre's_charge": 1.91, "centre's_neighbours": [{"atoms": "Si2–F5", "group": "F, which leaves", "length_ang": 1.716, "bond_order": 0.5, "charge": -0.66, "hydrogen_bonds_accepted": 0}, {"atoms": "Si2–O1", "group": "OH", "length_ang": 1.675, "bond_order": 0.69, "charge": -0.93, "hydrogen_bonds_accepted": 0, "angle_from_the_leaving_atom": 93}, {"atoms": "Si2–O3", "group": "OH", "length_ang": 1.676, "bond_order": 0.69, "charge": -0.93, "hydrogen_bonds_accepted": 0, "angle_from_the_leaving_atom": 92}, {"atoms": "Si2–O4", "group": "OH", "length_ang": 1.644, "bond_order": 0.77, "charge": -0.97, "hydrogen_bonds_accepted": 0, "angle_from_the_leaving_atom": 93}, {"atoms": "Si2–O6", "group": "OH₂", "length_ang": 1.9, "bond_order": 0.39, "charge": -0.73, "hydrogen_bonds_accepted": 0, "angle_from_the_leaving_atom": 174}]}, {"point": "saddle 4", "what": "Between the two ends of its descents, H18 moves from O6 to O8 and H22 moves from O8 to O10.", "unstable_mode_per_cm": "908i", "that_mode_mostly_changes": ["O10–H22", "O8–H22"], "free_energy_at_25_C_kJ_per_mol": {"ωB97M-V": 30.0, "PBE0-D3(BJ)": 24.0, "r²SCAN-D4": 16.5, "LC-ωPBE-D3(BJ)": 29.8, "CCSD(T)": 39.9, "ωB97M-V in C-PCM": 21.0}, "energy_without_thermal_terms_by_ωB97M-V_kJ_per_mol": -42.7, "note": "By ωB97M-V, with the thermal terms, it lies under a neighbouring minimum, and so is no barrier from that side.", "centre": "Si2", "centre's_charge": 1.91, "centre's_neighbours": [{"atoms": "Si2–F5", "group": "F, which leaves", "length_ang": 1.722, "bond_order": 0.49, "charge": -0.66, "hydrogen_bonds_accepted": 0}, {"atoms": "Si2–O1", "group": "OH", "length_ang": 1.677, "bond_order": 0.69, "charge": -0.93, "hydrogen_bonds_accepted": 0, "angle_from_the_leaving_atom": 92}, {"atoms": "Si2–O3", "group": "OH", "length_ang": 1.676, "bond_order": 0.69, "charge": -0.93, "hydrogen_bonds_accepted": 0, "angle_from_the_leaving_atom": 92}, {"atoms": "Si2–O4", "group": "OH", "length_ang": 1.655, "bond_order": 0.74, "charge": -0.96, "hydrogen_bonds_accepted": 0, "angle_from_the_leaving_atom": 91}, {"atoms": "Si2–O6", "group": "OH₂", "length_ang": 1.863, "bond_order": 0.42, "charge": -0.75, "hydrogen_bonds_accepted": 0, "angle_from_the_leaving_atom": 174}], "other_changing_bonds": [{"atoms": "O6–H18", "length_ang": 1.058, "bond_order": 0.6}, {"atoms": "O8–H18", "length_ang": 1.449, "bond_order": 0.25}, {"atoms": "O8–H22", "length_ang": 1.202, "bond_order": 0.44}, {"atoms": "O10–H22", "length_ang": 1.223, "bond_order": 0.42}]}, "intermediate 1", "saddle 2", "the products' complex"], "barrier_at_25_C_kJ_per_mol": {"ωB97M-V": 52.8, "PBE0-D3(BJ)": 56.0, "r²SCAN-D4": 51.2, "LC-ωPBE-D3(BJ)": 53.0, "CCSD(T)": 57.8, "ωB97M-V in C-PCM": 50.2}}, "net_reaction": {"about": "That bond's reaction with the neutral reagent, between separate molecules in the continuum with no explicit water, each at 1 mol/L but for water, which is pure. Against eight measured equilibria, ωB97M-V's net reactions are 28 kJ/mol (109%) too favourable for the four in which HF replaces a borate's OH, and 6 (47%) off on average for the rest. Against the NBS tables (Wagman et al., J. Phys. Chem. Ref. Data 11, Suppl. 2, 1982), ωB97M-V in SMD hydrates a lone HF 14 kJ/mol (43%) too weakly, and a water 4 kJ/mol (16%) too strongly, which by itself makes the side with HF too high.", "smiles": "O + O[Si](O)(O)F >> F + O[Si](O)(O)O", "free_energy_at_25_C_kJ_per_mol": {"ωB97M-V": 34.2, "PBE0-D3(BJ)": 32.8, "r²SCAN-D4": 36.2, "LC-ωPBE-D3(BJ)": 33.0, "CCSD(T)": 35.1, "ωB97M-V in C-PCM": 31.8}, "energy_without_thermal_terms_by_ωB97M-V_kJ_per_mol": 40.0}, "starts_in_the_search": 9382, "series": ["Si–F, with OH or F on the centre, in which what changes is the number of F groups on the centre", "Si–F, with OH or OSiH₃ on the centre, in which what changes is the number of OSiH₃ groups on the centre", "Si(OH)₃–F with each etchant"], "structures_ang": {"the separate cluster": ["O -1.087 -1.129 0.441", "Si -0.142 0.113 -0.001", "O 1.451 -0.195 -0.054", "O -0.678 0.520 -1.471", "F -0.366 1.325 1.038", "H -0.945 -1.585 1.284", "H 1.980 -0.239 0.757", "H -0.212 1.190 -1.994"], "the reactants' complex": ["O 0.742 1.687 -0.001", "Si -0.662 1.674 -0.726", "O -0.855 0.476 -1.841", "O -1.975 1.710 0.263", "F -0.876 3.039 -1.598", "O -0.213 -1.848 1.217", "O 0.992 0.397 2.274", "O 0.848 -1.621 -1.373", "O 2.735 0.217 -0.838", "O -2.690 -0.741 1.180", "H 1.662 -1.061 -1.255", "H -0.270 -0.314 -1.751", "H -2.277 0.831 0.612", "H 0.247 -1.087 1.650", "H 0.420 0.814 2.935", "H 0.875 0.946 1.435", "H 0.151 -1.864 0.305", "H 1.075 -2.308 -2.018", "H 3.134 0.629 -1.618", "H 1.994 0.843 -0.550", "H -1.816 -1.216 1.166", "H -3.242 -1.206 0.532"], "saddle 1": ["O -0.482 2.306 -0.716", "Si -1.176 1.222 -1.741", "O -0.270 0.017 -2.418", "O -2.835 1.148 -1.860", "F -1.047 2.212 -3.082", "O -1.456 -0.025 -0.062", "O -0.275 1.277 1.694", "O 0.138 -2.146 -0.744", "O 2.007 0.238 2.304", "O 2.394 -1.899 0.706", "H -0.056 -3.075 -0.939", "H -0.079 -0.789 -1.893", "H -3.236 0.604 -1.167", "H -1.010 0.437 0.779", "H -0.826 1.625 2.409", "H -0.371 2.038 0.245", "H -1.022 -0.902 -0.157", "H 0.975 -2.132 -0.205", "H 2.671 0.924 2.143", "H 1.107 0.678 2.097", "H 2.265 -1.115 1.310", "H 2.585 -2.645 1.295"], "intermediate 1": ["O 1.393 1.496 0.047", "Si 1.785 -0.072 0.555", "O 0.886 -0.784 -0.753", "O 3.224 -0.756 0.015", "F 2.652 0.622 1.930", "O 0.772 -0.874 1.645", "O -1.353 2.000 0.037", "O -1.957 -0.412 1.370", "O -1.625 -1.586 -1.154", "O -2.275 0.882 -2.370", "H 1.801 2.181 0.597", "H 1.219 -0.533 -1.625", "H 3.985 -0.517 0.564", "H 1.018 -0.709 2.566", "H -0.377 1.879 -0.001", "H -1.654 1.225 0.566", "H -1.004 -0.576 1.562", "H -2.085 -0.909 0.534", "H -1.644 -2.522 -1.398", "H -0.665 -1.357 -1.000", "H -1.957 1.373 -1.577", "H -2.138 -0.053 -2.109"], "saddle 2": ["O 2.155 1.247 1.336", "Si 1.307 0.305 0.230", "O 0.776 -0.767 1.388", "O 2.544 -0.148 -0.764", "F 0.078 -0.918 -1.004", "O -0.992 0.359 3.301", "O -2.241 1.522 1.048", "O -2.493 -0.884 -0.343", "O 0.288 1.493 -0.352", "O 1.600 -1.805 -2.919", "H 2.570 2.039 0.970", "H 0.244 -1.483 1.011", "H 2.333 -0.692 -1.548", "H -0.301 -0.076 2.759", "H -2.462 0.686 0.574", "H -1.531 0.816 2.618", "H -3.018 -0.839 -1.156", "H -1.551 -0.930 -0.646", "H -0.235 1.189 -1.110", "H -1.371 1.751 0.665", "H 1.444 -1.308 -3.736", "H 0.853 -1.557 -2.320"], "the products' complex": ["O 2.115 -0.312 -0.696", "Si 1.447 1.129 -0.334", "O 2.428 2.316 -0.910", "O 1.381 1.468 1.259", "F 0.575 -2.327 -0.779", "O -0.656 0.266 2.519", "O -0.964 -0.910 -2.284", "O -0.651 -2.284 1.501", "O -0.068 1.226 -0.970", "O -2.209 1.712 0.712", "H 1.531 -1.135 -0.712", "H 2.709 2.257 -1.834", "H 0.663 1.013 1.784", "H -0.651 -0.663 2.178", "H -0.402 -1.558 -1.768", "H -1.345 0.724 1.985", "H -0.206 -2.925 2.075", "H -0.163 -2.327 0.629", "H -0.399 0.472 -1.538", "H -0.668 -0.985 -3.204", "H -2.979 1.262 0.333", "H -1.487 1.582 0.053"], "saddle 3": ["O 2.426 -0.859 1.825", "Si 2.216 -0.265 0.297", "O 2.264 -1.345 -0.962", "O 1.431 1.128 0.077", "F 3.766 0.312 0.152", "O 0.201 -1.314 0.521", "O -1.451 0.014 2.237", "O -1.060 -1.306 -1.900", "O -0.982 1.788 0.452", "O -2.067 1.199 -1.807", "H 1.695 -1.392 2.168", "H 3.094 -1.325 -1.462", "H 0.429 1.347 0.245", "H -0.431 -0.895 1.159", "H -2.378 -0.261 2.174", "H -1.348 0.794 1.579", "H -0.372 -1.306 -2.583", "H -0.268 -1.333 -0.352", "H -1.683 1.487 -0.901", "H -1.005 2.722 0.703", "H -3.029 1.200 -1.694", "H -1.449 -0.390 -1.928"], "intermediate 2": ["O 2.186 -0.971 1.764", "Si 1.935 -0.468 0.186", "O 2.066 -1.535 -1.098", "O 1.349 1.044 -0.085", "F 3.561 0.048 0.008", "O 0.211 -1.236 0.403", "O -1.339 -0.043 2.140", "O -1.301 -1.320 -1.750", "O -1.097 1.805 0.418", "O -2.322 1.160 -1.736", "H 3.061 -0.731 2.100", "H 2.917 -1.471 -1.554", "H 0.387 1.302 0.105", "H -0.366 -0.845 1.135", "H -0.866 0.188 2.954", "H -1.288 0.794 1.535", "H -0.751 -1.408 -2.544", "H -0.354 -1.274 -0.431", "H -1.878 1.479 -0.863", "H -1.128 2.735 0.684", "H -3.274 1.157 -1.559", "H -1.709 -0.410 -1.811"], "saddle 4": ["O 2.094 -0.660 1.774", "Si 1.957 -0.439 0.117", "O 2.271 -1.675 -0.971", "O 1.360 0.995 -0.454", "F 3.573 0.144 0.015", "O 0.275 -1.221 0.300", "O -1.278 -0.183 2.199", "O -1.234 -1.194 -1.696", "O -2.503 1.776 0.788", "O -1.161 1.201 -1.384", "H 2.935 -0.339 2.128", "H 3.155 -1.615 -1.360", "H 0.415 1.060 -0.760", "H -0.289 -0.838 1.032", "H -1.758 0.560 1.743", "H -0.739 0.244 2.883", "H -0.754 -1.444 -2.498", "H -0.335 -1.279 -0.563", "H -2.050 1.600 -0.097", "H -3.442 1.586 0.638", "H -1.258 1.715 -2.198", "H -1.235 0.007 -1.637"]}, "run_times": ["search by a learned potential (OrbMol-v2) plus a model of solvation, 2 runs (14 to 22 atoms): 384 to 1,390 s each on 16 vCPUs (AMD EPYC).", "convergence of saddles, with the descents to their ends, by B3LYP-D4 in C-PCM water, in PySCF, 6 runs (22 atoms): 315 to 666 s each on 8 vCPUs (AMD EPYC, Intel Xeon).", "relaxation of the lowest candidates by B3LYP-D4 in C-PCM water, in PySCF, 4 runs (22 atoms): 224 to 286 s each on 8 vCPUs (AMD EPYC).", "vibrations by B3LYP-D4 in C-PCM water, in PySCF, 8 runs (22 atoms): 277 to 528 s each on 16 vCPUs (AMD EPYC, Intel Xeon).", "def2-TZVPD single points in PySCF, in four functionals in SMD water, and in ωB97M-V also in C-PCM and a vacuum, 15 runs (2 to 22 atoms): 11 to 680 s each on 4 vCPUs (AMD EPYC, Intel Xeon).", "search by a learned potential (OrbMol-v2) plus a model of solvation, 4 runs (2 to 9 atoms): 10 to 208 s each on 4 vCPUs (AMD EPYC).", "relaxation of the lowest candidates by B3LYP-D4 in C-PCM water, in PySCF, 5 runs (2 to 14 atoms): 12 to 130 s each on 4 vCPUs (AMD EPYC).", "vibrations by B3LYP-D4 in C-PCM water, in PySCF, 5 runs (2 to 14 atoms): 7 to 258 s each on 4 vCPUs (AMD EPYC, Intel Xeon).", "search by a learned potential (OrbMol-v2) plus a model of solvation, with no result as it stopped with an error: 64 s on 16 vCPUs (AMD EPYC)."]}